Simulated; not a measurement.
{"material": "amorphous Y₀.₅Zr₀.₅O₁.₂₇N₀.₃₂ on GaN", "family": "amorphous insulators on GaN and silicon carbide", "design": {"channel": "GaN", "host": "Zr", "guest": "Y", "share": 0.5, "nitrogen": 0.2}, "what": "one cell of amorphous Y₀.₅Zr₀.₅O₁.₂₇N₀.₃₂", "formula": "Y19Zr19N11O50", "method": "Quenched from the melt with the learned potential PET-MAD, which also gave the vibrations, and relaxed with its cell in r²SCAN (our DFT code). The gap with vibrations is from one snapshot, so its difference from the gap at rest is noisy. A gap is at Γ. It passes over one filled level for every 20 anions, and up to as many empty ones that are spread over fewer than ten atoms. The optical permittivity is from r²SCAN in VASP.", "check_against_measurements": {"summary": "Barriers for holes were compared with 18 photoemission values from three groups, mostly of simple oxides on GaN. A change of insulator within one group's values was 0.63 eV off, against 1.03 eV for predicting no change, but among the metal oxides alone it was hardly better than predicting no change. Barriers for electrons failed the same check (1.6 eV off, no better than no change), and oxynitrides, the interface's own dipole and the other properties are unchecked.", "properties": {"barrier for holes": {"bar": "missed, with an error in a change of 0.63 eV, where 0.5 was allowed and predicting no change gives 1.03", "least_change_taken_as_resolved": "0.65 eV"}}, "failed": {"barrier for electrons": "an error in a change of 1.63 eV, against a bar of 0.50 and 1.60 for predicting no change"}}, "known_limit": "Against 12 measured cases on GaN and SiC, ten of this method's conduction edges were within about 0.8 eV, as often high as low. MgO's was about 3 eV too low, and that of an oxide of Al and Ti 1.5 eV too high. So a change in the barrier for electrons between insulators was no better than predicting none.", "caveats": ["By our own rule, a cell is partly crystallised if its cations' strongest Bragg peak is over half a perfect crystal's. Glassy ones have 0.15 to 0.4 of it, and some lie between.", "The hybrid's gaps of these glasses can miss those of real films by about 2 eV either way. Silica's is 9.9 eV against a measured 8.9 (Afanas'ev and Stesmans, 2000), and MgO's barriers on GaN are 2.3 eV for holes and 0.1 for electrons, against a measured 1.2 and 2.8 (Supardan and colleagues, 2019)."], "quench_ps": 13.8, "partly_crystallised": false, "density_g_cm3": 5.166, "optical_permittivity_zz": 4.694, "gap_ev": {"r2scan": 3.352, "hse06": 4.193, "dielectric_dependent_pbe0": 4.642, "dielectric_dependent_pbe0_with_vibrations": 4.501}, "cations": {"Y": {"anions_around": 6.526, "median_bond_angstrom": 2.327}, "Zr": {"anions_around": 5.737, "median_bond_angstrom": 2.123}}, "largest_force_left_ev_angstrom": 0.019, "structure_from_learned_potential": {"lattice_angstrom": [[11.261, 0.0, 0.0], [0.0, 11.261, 0.0], [0.0, 0.0, 11.261]], "sites_fractional": [["O", 0.1562, 0.1902, 0.7238], ["Zr", 0.0444, 0.0626, 0.5899], ["N", 0.3575, 0.1697, 0.9878], ["O", 0.9783, 0.4095, 0.2386], ["Y", 0.2795, 0.5658, 0.8626], ["Zr", 0.9747, 0.4699, 0.8878], ["N", 0.4597, 0.0405, 0.5124], ["Zr", 0.8921, 0.3461, 0.6116], ["O", 0.6201, 0.551, 0.7036], ["O", 0.3176, 0.4055, 0.9898], ["Y", 0.0315, 0.7845, 0.3701], ["O", 0.0629, 0.3175, 0.0003], ["O", 0.8869, 0.14, 0.9803], ["O", 0.0362, 0.4186, 0.5271], ["O", 0.1874, 0.6559, 0.2703], ["Y", 0.6642, 0.4658, 0.0752], ["Y", 0.7799, 0.881, 0.6254], ["Y", 0.2089, 0.3715, 0.6287], ["N", 0.6494, 0.7862, 0.7532], ["Y", 0.6117, 0.1395, 0.6227], ["O", 0.3566, 0.4116, 0.7537], ["O", 0.1556, 0.7109, 0.5176], ["Zr", 0.5426, 0.7011, 0.6319], ["Y", 0.012, 0.6198, 0.6313], ["N", 0.1247, 0.5931, 0.0003], ["O", 0.6595, 0.1092, 0.0017], ["O", 0.9202, 0.6549, 0.4586], ["O", 0.5181, 0.397, 0.1879], ["O", 0.7037, 0.6213, 0.2339], ["Zr", 0.7821, 0.9927, 0.9325], ["Zr", 0.892, 0.2875, 0.121], ["O", 0.7517, 0.3436, 0.2179], ["Y", 0.3243, 0.7957, 0.1649], ["N", 0.875, 0.5028, 0.7269], ["N", 0.6372, 0.7993, 0.4831], ["N", 0.9453, 0.1857, 0.4961], ["O", 0.6788, 0.8762, 0.0277], ["O", 0.3915, 0.7427, 0.5257], ["O", 0.7118, 0.301, 0.6756], ["Zr", 0.2973, 0.0039, 0.9507], ["Zr", 0.77, 0.6395, 0.8], ["Y", 0.8487, 0.5282, 0.3369], ["Y", 0.2643, 0.8143, 0.6572], ["O", 0.1425, 0.7259, 0.7798], ["O", 0.9281, 0.8845, 0.0021], ["N", 0.6959, 0.0589, 0.2712], ["Zr", 0.569, 0.0124, 0.1343], ["O", 0.31, 0.9638, 0.7823], ["Y", 0.7408, 0.2593, 0.8682], ["Zr", 0.0521, 0.7532, 0.9301], ["O", 0.1977, 0.9099, 0.2768], ["O", 0.9537, 0.1547, 0.243], ["O", 0.2163, 0.2044, 0.4898], ["O", 0.7333, 0.0473, 0.7695], ["O", 0.1859, 0.1619, 0.227], ["O", 0.1827, 0.8646, 0.03], ["O", 0.4298, 0.9101, 0.0319], ["Zr", 0.8563, 0.0524, 0.366], ["Y", 0.3257, 0.1041, 0.6448], ["O", 0.8913, 0.7511, 0.7137], ["O", 0.6675, 0.6357, 0.9714], ["O", 0.5578, 0.2861, 0.4856], ["Y", 0.0795, 0.2779, 0.3653], ["O", 0.2911, 0.4722, 0.4877], ["O", 0.2114, 0.4051, 0.2056], ["Zr", 0.0351, 0.1614, 0.858], ["O", 0.1199, 0.4848, 0.7629], ["Y", 0.3723, 0.503, 0.1526], ["Zr", 0.6223, 0.4294, 0.567], ["O", 0.5527, 0.5678, 0.4752], ["Zr", 0.5802, 0.966, 0.4011], ["O", 0.3908, 0.6553, 0.0275], ["O", 0.5862, 0.3628, 0.9274], ["O", 0.5276, 0.8504, 0.2548], ["Zr", 0.2925, 0.6287, 0.4292], ["N", 0.8295, 0.3928, 0.9885], ["Y", 0.5279, 0.7632, 0.9227], ["O", 0.9312, 0.285, 0.7825], ["Zr", 0.0882, 0.5456, 0.1671], ["O", 0.4706, 0.1854, 0.7459], ["O", 0.7774, 0.4259, 0.4863], ["O", 0.9264, 0.9141, 0.2656], ["O", 0.9817, 0.0249, 0.7574], ["O", 0.1985, 0.9735, 0.5557], ["Zr", 0.43, 0.3016, 0.8782], ["Y", 0.0622, 0.9953, 0.1508], ["Zr", 0.2219, 0.2599, 0.0771], ["Y", 0.5866, 0.2501, 0.2956], ["O", 0.1376, 0.0951, 0.9937], ["Y", 0.809, 0.7373, 0.0902], ["O", 0.9516, 0.6581, 0.2132], ["O", 0.4054, 0.7051, 0.7664], ["N", 0.46, 0.0948, 0.2507], ["O", 0.7239, 0.0332, 0.5046], ["O", 0.9484, 0.9346, 0.5021], ["Y", 0.2986, 0.0626, 0.3623], ["O", 0.4118, 0.6475, 0.2858], ["Zr", 0.5806, 0.6946, 0.3454], ["N", 0.9041, 0.642, 0.9366]]}, "structure_after_r2scan": {"lattice_angstrom": [[11.373, -0.178, -0.021], [-0.178, 11.26, -0.109], [-0.021, -0.109, 10.991]], "sites_fractional": [["O", 0.1613, 0.1928, 0.7273], ["Zr", 0.0561, 0.078, 0.5844], ["N", 0.3562, 0.1765, 0.9823], ["O", 0.9748, 0.4142, 0.2386], ["Y", 0.2734, 0.5754, 0.8588], ["Zr", 0.9721, 0.4667, 0.8902], ["N", 0.4624, 0.0228, 0.5194], ["Zr", 0.8813, 0.3512, 0.6069], ["O", 0.6194, 0.5481, 0.7115], ["O", 0.3144, 0.4093, 0.9771], ["Y", 0.0395, 0.7999, 0.3716], ["O", 0.063, 0.3169, 0.9935], ["O", 0.8869, 0.1373, 0.9822], ["O", 0.0014, 0.4505, 0.5041], ["O", 0.1901, 0.6636, 0.2623], ["Y", 0.6737, 0.4665, 0.0861], ["Y", 0.8063, 0.8458, 0.5978], ["Y", 0.2093, 0.3676, 0.6316], ["N", 0.6678, 0.7833, 0.7533], ["Y", 0.6214, 0.1252, 0.6251], ["O", 0.3637, 0.4128, 0.7361], ["O", 0.1559, 0.7089, 0.5103], ["Zr", 0.5464, 0.6945, 0.6349], ["Y", 0.0188, 0.622, 0.636], ["N", 0.1147, 0.5927, 0.9892], ["O", 0.6611, 0.1046, 0.0082], ["O", 0.9032, 0.6957, 0.4874], ["O", 0.5192, 0.4043, 0.196], ["O", 0.7152, 0.6153, 0.2456], ["Zr", 0.7811, 0.989, 0.9295], ["Zr", 0.8875, 0.2836, 0.1274], ["O", 0.7467, 0.3274, 0.2194], ["Y", 0.3181, 0.7949, 0.1598], ["N", 0.8756, 0.5093, 0.732], ["N", 0.6368, 0.7841, 0.482], ["N", 0.9485, 0.1988, 0.4982], ["O", 0.683, 0.8731, 0.0324], ["O", 0.3904, 0.7259, 0.5249], ["O", 0.7113, 0.299, 0.6748], ["Zr", 0.2984, 0.0053, 0.951], ["Zr", 0.771, 0.6388, 0.8158], ["Y", 0.8649, 0.5371, 0.3656], ["Y", 0.273, 0.8186, 0.6493], ["O", 0.1542, 0.7235, 0.773], ["O", 0.9312, 0.8905, 0.9997], ["N", 0.6945, 0.0586, 0.2804], ["Zr", 0.5726, 0.004, 0.1344], ["O", 0.3136, 0.9685, 0.7798], ["Y", 0.7365, 0.2539, 0.871], ["Zr", 0.0351, 0.7592, 0.912], ["O", 0.1878, 0.9151, 0.273], ["O", 0.962, 0.1536, 0.2419], ["O", 0.2096, 0.2006, 0.4929], ["O", 0.7325, 0.0641, 0.7783], ["O", 0.1937, 0.1722, 0.2273], ["O", 0.1808, 0.8663, 0.0226], ["O", 0.4306, 0.9102, 0.0278], ["Zr", 0.8569, 0.0552, 0.365], ["Y", 0.3348, 0.1076, 0.6454], ["O", 0.9176, 0.7585, 0.7502], ["O", 0.6605, 0.6317, 0.9784], ["O", 0.5485, 0.2711, 0.4885], ["Y", 0.0917, 0.2974, 0.3604], ["O", 0.2472, 0.4553, 0.4609], ["O", 0.207, 0.4142, 0.1979], ["Zr", 0.0304, 0.1657, 0.857], ["O", 0.1188, 0.4818, 0.7538], ["Y", 0.3744, 0.5014, 0.1449], ["Zr", 0.607, 0.4193, 0.5751], ["O", 0.5392, 0.5543, 0.4798], ["Zr", 0.5815, 0.9523, 0.4038], ["O", 0.3842, 0.6586, 0.0244], ["O", 0.5877, 0.3606, 0.9353], ["O", 0.5363, 0.8374, 0.2519], ["Zr", 0.2844, 0.6188, 0.422], ["N", 0.8327, 0.3904, 0.9934], ["Y", 0.5321, 0.7612, 0.9272], ["O", 0.9305, 0.2894, 0.7797], ["Zr", 0.0835, 0.5508, 0.1611], ["O", 0.4835, 0.1893, 0.7456], ["O", 0.7585, 0.4294, 0.4878], ["O", 0.9149, 0.9091, 0.2556], ["O", 0.9829, 0.0302, 0.7465], ["O", 0.2018, 0.9747, 0.5505], ["Zr", 0.4326, 0.3077, 0.8746], ["Y", 0.0562, 0.9961, 0.1416], ["Zr", 0.2191, 0.2631, 0.0698], ["Y", 0.5794, 0.2465, 0.2947], ["O", 0.1386, 0.0971, 0.9887], ["Y", 0.8176, 0.7496, 0.1151], ["O", 0.9592, 0.6629, 0.2345], ["O", 0.413, 0.7116, 0.7669], ["N", 0.4588, 0.082, 0.2505], ["O", 0.7318, 0.0089, 0.511], ["O", 0.96, 0.9466, 0.4901], ["Y", 0.2958, 0.0628, 0.36], ["O", 0.407, 0.6431, 0.2829], ["Zr", 0.5779, 0.6771, 0.3442], ["N", 0.8979, 0.6424, 0.9601]]}, "run_times": ["r²SCAN and HSE06 on the channel's crystal in our DFT code (4 atoms): 11 s on 16 vCPUs (Intel Xeon).", "melt, quench and vibrations of the glass with PET-MAD, 6 runs (99 atoms): 1,512 to 1,624 s each on 4 vCPUs (AMD EPYC).", "r²SCAN relaxation of the glass in our DFT code, 6 runs (99 atoms): 198 to 818 s each on 16 vCPUs (AMD EPYC, Intel Xeon).", "levels of the glass in our DFT code, once with HSE06 and twice with dielectric-dependent PBE0, 6 runs (99 atoms): 198 to 499 s each on 16 vCPUs (AMD EPYC, Intel Xeon).", "melt and quench of the insulator on the channel with PET-MAD, 10 runs (285 atoms): 1,061 to 1,895 s each on 16 vCPUs (AMD EPYC).", "r²SCAN relaxation of the stack in our DFT code, 10 runs (375 atoms): 337 to 793 s each on 16 vCPUs (AMD EPYC, Intel Xeon)."]}